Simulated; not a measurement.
{"formula": "Sr4N2Cl5", "space_group": "Immm", "property": "effective masses", "method": {"name": "r²SCAN+rVV10 without spin–orbit coupling or phonons, as the bare bands' conductivity masses, averaged over each edge's carriers at 300 K", "program": "The DFT code and BoltzTraP2 26.3.1"}, "notes": ["A carrier's mass is the harmonic mean over directions.", "The distance to the next band is the least at one k-point, among the states within 0.1 eV of the edge.", "The moments are held in their order, which a real crystal may have lost at 300 K. Another order, even of nearly the same energy, can halve or double a heavy mass.", "The remaining notes are on the crystal's structure and ground state.", "r²SCAN+rVV10 can choose the wrong magnetic order, or give one to a crystal that really has none."], "caution": "Some of these results are doubtful; see the notes after them.", "structure": {"cell": {"a": 4.119, "b": 7.594, "c": 17.122}, "sites": [["Sr", "4g", 0, 0.2858, 0], ["Sr", "4i", 0, 0, 0.3166], ["N", "4i", 0, 0, 0.4608], ["Cl", "2b", 0, 0.5, 0.5], ["Cl", "8l", 0, 0.2309, 0.1683]], "relaxed_in": "r²SCAN+rVV10", "starting_structure": "a calculated one, made by putting other elements into a structure from the Materials Project or the Crystallography Open Database and relaxing it with the learned potential PET-OMat"}, "values": {"electron_mass_mₑ": 5.9, "electron_masses_by_direction_mₑ": {"along c": 4.2, "along a": 4.9, "along b": 15}, "electron_density_of_states_mass_mₑ": 4.8, "effective_density_of_conduction_states_at_300_K_per_cm3": 2.6e+20, "distance_to_the_next_conduction_band_of_its_spin_eV": 0.75, "hole_mass_mₑ": 2.4, "hole_masses_by_direction_mₑ": {"along a": 0.95, "along c": 6.3, "along b": 34}, "hole_density_of_states_mass_mₑ": 3.9, "effective_density_of_valence_states_at_300_K_per_cm3": 1.9e+20, "distance_to_the_next_valence_band_of_its_spin_eV": 0.61}, "ground_state": {"method": "r²SCAN+rVV10", "program": "dft", "energy_above_hull_meV_per_atom": 33, "magnetic_order": "antiferromagnetic"}, "notes_on_the_results": {"notes": ["The gap of these bands, 0.60 eV, is well under HSE06's, 1.51, so their edges may be other states than the real ones, or have other shapes.", "The magnetic cell is twice as large as the crystal's primitive cell. That folds the bands, so the next band can be the same one, brought from another wavevector.", "The remaining notes are on the crystal's structure and ground state.", "Where a spin is spread over several atoms, as here, the gap in r²SCAN+rVV10 was typically about half of HSE06's in our tests."], "on_the_method": {"known_error": "We have no test on magnets or on bands as narrow as its electrons', whose masses depend strongly on the functional, and whose real carriers often hop as small polarons."}}, "run_times": {"this_property": ["r²SCAN+rVV10 single point with band energies, 5 runs (22 atoms, 96 k-points, spin-polarised): from 30 s (bands at 71 k-points) to 2.5 min (bands at 320 k-points) on 16 vCPUs, summing to 6.0 min.", "BoltzTraP2, band interpolation and Boltzmann transport (22 atoms, 4 bands, 348 irreducible k-points): 5 s on 4 vCPUs (AMD EPYC).", "Together these used 97 vCPU-minutes."]}}